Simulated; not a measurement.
{"formula": "ZnF2", "space_group": "Pbcn", "property": "Seebeck coefficient against doping and temperature", "of": {"carriers": "electrons"}, "method": {"name": "Boltzmann equation at a constant relaxation time, on HSE06's bands with spin–orbit coupling, as our own script fitted them to its levels and r²SCAN's", "program": "The DFT code and BoltzTraP2 26.3.1", "known_error": "In our only tests with gaps over 1 eV in r²SCAN, on three oxides and TiCoSb, whose gaps reach 2.2 eV, it fell short of all 14 measured coefficients, typically by a third."}, "notes": ["BoltzTraP2 interpolated the bands from 393 k-points that symmetry leaves distinct, and misses further points near the edges by about 1 meV.", "Each mass is that of one parabolic band with as many electrons and the same conductivity or Seebeck coefficient.", "The values without an axis are for grains of all orientations side by side.", "While one sign of carrier conducts, the coefficient depends on how the relaxation time changes with energy, and not on its length. The second set of values has scattering in proportion to the density of states, which in doped crystals missed measurements by more, nearly always falling short, and sometimes had the wrong sign.", "The highest power factor is sought among the dopings of 10¹⁷ to 10²¹ per cm³ that give the coefficient the carriers' own sign, and leave the Fermi level within 0.5 eV of the gap.", "Doping only moves the Fermi level in the static crystal's bands, which is crude at 10²¹ per cm³. Phonon drag and polarons are left out, and whether the crystal can be so doped or so heated isn't calculated.", "The remaining notes are on the crystal's structure and ground state.", "The gap of a halide in r²SCAN is typically 25 to 35% too narrow, by our tests."], "caution": "Some of these results are doubtful; see the notes after them.", "values": {"net_doping_per_cm3": [1e+18, 1e+19, 1e+20, 1e+21], "seebeck_coefficient_microvolt_per_K": {"300 K": [-390, -201, -62, null], "600 K": [-480, -285, -114, null], "900 K": [-533, -337, -155, null]}, "seebeck_coefficient_with_scattering_by_density_of_states_microvolt_per_K": {"300 K": [-340, -159, -41, null], "600 K": [-433, -240, -82, null], "900 K": [-486, -290, -116, null]}, "seebeck_coefficient_by_axis_microvolt_per_K": {"a": {"300 K": [-390, -201, -62, null], "600 K": [-480, -285, -114, null], "900 K": [-533, -337, -154, null]}, "b": {"300 K": [-390, -201, -62, null], "600 K": [-480, -285, -115, null], "900 K": [-534, -337, -155, null]}, "c": {"300 K": [-390, -201, -62, null], "600 K": [-480, -285, -114, null], "900 K": [-533, -337, -155, null]}}, "conductivity_over_relaxation_time_1e18_per_ohm_m_s": {"300 K": [0.062, 0.62, 6.0, null], "600 K": [0.061, 0.61, 6.0, null], "900 K": [0.06, 0.6, 5.9, null]}, "conductivity_over_relaxation_time_by_axis_1e18_per_ohm_m_s": {"a": {"300 K": [0.061, 0.6, 5.9, null], "600 K": [0.06, 0.6, 5.8, null], "900 K": [0.059, 0.59, 5.8, null]}, "b": {"300 K": [0.062, 0.62, 6.0, null], "600 K": [0.061, 0.61, 6.0, null], "900 K": [0.06, 0.6, 5.9, null]}, "c": {"300 K": [0.064, 0.63, 6.2, null], "600 K": [0.063, 0.62, 6.1, null], "900 K": [0.062, 0.62, 6.0, null]}}, "fermi_level_above_the_conduction_band_bottom_eV": {"300 K": [-0.05, 0.02, 0.17, null], "600 K": [-0.16, -0.03, 0.16, null], "900 K": [-0.29, -0.1, 0.13, null]}, "conductivity_mass_in_electron_masses": {"300 K": [0.45, 0.46, 0.47, null], "600 K": [0.46, 0.46, 0.47, null], "900 K": [0.47, 0.47, 0.48, null]}, "seebeck_mass_in_electron_masses": {"300 K": [0.45, 0.45, 0.45, null], "600 K": [0.45, 0.45, 0.46, null], "900 K": [0.45, 0.45, 0.46, null]}, "highest_power_factor_over_relaxation_time_1e10_W_per_m_K2_s": {"300 K": 2.8, "600 K": 7.9, "900 K": 14}, "doping_at_that_power_factor_per_cm3": {"300 K": 3e+19, "600 K": 8e+19, "900 K": 1e+20}, "seebeck_coefficient_at_that_power_factor_microvolt_per_K": {"300 K": -130, "600 K": -131, "900 K": -131}, "gap_of_these_bands_eV": 6.26}, "structure": {"cell": {"a": 4.675, "b": 5.659, "c": 5.138}, "sites": [["Zn", "4c", 0, 0.162, 0.25], ["F", "8d", 0.2315, 0.1121, 0.5804]], "relaxed_in": "r²SCAN", "starting_structure": "a calculated one from the Materials Project"}, "ground_state": {"method": "r²SCAN", "program": "dft", "energy_above_hull_meV_per_atom": 0, "magnetic_order": "none"}, "notes_on_the_results": {"notes": ["The bands are r²SCAN's, corrected by a fit to HSE06's own levels at 42 k-points. Near the edges the fit misses a point that is left out of it by about 3 meV, on average.", "The bands have a gap of 6.26 eV, against a gap of 4.42 eV in r²SCAN with spin–orbit coupling.", "Within 0.3 eV of their bottom, the conduction bands have minima at Γ (one valley).", "A null Seebeck coefficient at one doping is where the Fermi level would lie over 0.5 eV beyond the gap, which wasn't calculated."]}, "run_times": {"this_property": ["r²SCAN+SOC single point with band energies, 8 runs (12 atoms, 72 k-points): from 7 s (bands at 12 k-points) to 27 s (bands at 34 k-points) on 16 vCPUs, summing to 2.1 min.", "Gaussian-process model of a hybrid's correction to the bands, 3 runs: 1 to 4 s each on 4 vCPUs (AMD EPYC), summing to 7 s.", "HSE06+SOC single point with band energies, 2 runs (12 atoms, 36 k-points, light settings): 57 s (bands at 12 k-points) and 71 s (bands at 18 k-points) on 16 vCPUs (AMD EPYC).", "BoltzTraP2, band interpolation and Boltzmann transport (12 atoms, 11 bands, 393 irreducible k-points): 9 s on 4 vCPUs (AMD EPYC).", "BoltzTraP2, band interpolation and search for valleys (12 atoms, 11 bands, 393 irreducible k-points): 5 s on 4 vCPUs (AMD EPYC).", "Together these used 69 vCPU-minutes."]}}